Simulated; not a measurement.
{"formula": "K2ReOCl5", "space_group": "Pnma", "property": "surface energy and band edges", "of": {"face": "(0 1 1)", "termination": "KCl, with Cl at 0.14 Å and O at 0.49 Å beneath it as cut"}, "method": {"name": "r²SCAN+rVV10 on a slab, with HSE06 for the band edges that are marked so", "program": "dft", "known_error": "In our tests on ten faces, ionisation energies were on average 0.4 eV off in HSE06 and 0.8 in r²SCAN, and up to 1.1 and 1.7 too low (MgO), and seven faces' affinities 0.3 and 0.4 eV off on average, and up to 0.9 and 1.2; the surface energy is untested."}, "notes": ["The cut breaks 12.9 K–Cl (3.17 to 3.43 Å) bonds per nm², for the two new faces together.", "The slab is bare and stoichiometric. A learned potential (PET-OMat) chose its cut and starting positions, from which r²SCAN+rVV10 relaxed it, with its middle held. A reconstruction may have been missed.", "The values leave out spin–orbit coupling."], "caution": "The crystal's structure or ground state is in some doubt; see the notes after the results.", "structure": {"cell": {"a": 12.973, "b": 9.917, "c": 6.657}, "sites": [["K", "8d", 0.1397, 0.0012, 0.1753], ["Re", "4c", 0.4042, 0.25, 0.1675], ["O", "4c", 0.0041, 0.25, 0.489], ["Cl", "4c", 0.2506, 0.25, 0.4004], ["Cl", "4c", 0.2739, 0.25, 0.9175], ["Cl", "4c", 0.4992, 0.25, 0.4743], ["Cl", "8d", 0.1087, 0.5107, 0.6871]], "relaxed_in": "r²SCAN+rVV10", "starting_structure": "a calculated one from the Materials Project", "slab": {"atoms": 108, "thickness_A": 16.6, "surface_cell": {"a": 11.94, "b": 12.97, "gamma": 90.0}}}, "values": {"surface_energy_J_per_m2": 0.18, "ionisation_energy_eV": 5.16, "electron_affinity_eV": 4.13, "ionisation_energy_hse06_eV": 5.94, "electron_affinity_hse06_eV": 3.67, "gap_at_face_eV": 1.03, "tensile_surface_stress_averaged_over_directions_N_per_m": 0.0, "outer_atoms_move_out_from_slab_middle_A": {"Cl": 0.05, "K": -0.24}}, "ground_state": {"method": "r²SCAN+rVV10", "program": "dft", "energy_above_hull_meV_per_atom": 28, "magnetic_order": "none"}, "notes_on_the_results": {"notes": ["The remaining notes are on the crystal's structure and ground state.", "At its size, the gap in r²SCAN+rVV10 is typically 20 to 40% too narrow, by our tests, and can be under half the real one."]}, "run_times": {"this_property": ["The learned potential PET-OMat, first guess at the structure, which DFT may not use (36 atoms): 10 s on 4 vCPUs (AMD EPYC).", "The learned potential PET-OMat, screening and relaxations of candidate slabs, 4 runs: from 2.0 min (at most 128 atoms, 1 face) to 12 min (at most 128 atoms, 12 faces) on 16 vCPUs (AMD EPYC), summing to 23 min.", "r²SCAN+rVV10 relaxation in a fixed cell, 8 runs (cell with vacuum): from 23 s (36 atoms, 6 k-points, 7 steps) to 2.9 min (108 atoms, 6 k-points, 6 steps) on 16 vCPUs, summing to 12 min.", "r²SCAN+rVV10 single point, 15 runs: from 9 s (36 atoms, 20 k-points) to 99 s (108 atoms, 9 k-points, cell with vacuum) on 16 vCPUs, summing to 10 min.", "r²SCAN+rVV10 single point with band energies, 6 runs: from 13 s (36 atoms, 24 k-points, bands at 1 k-point) to 6.6 min (108 atoms, 4 k-points, bands at 12 k-points, cell with vacuum) on 16 vCPUs, summing to 12 min.", "HSE06 single point (36 atoms, 12 k-points): 15 s on 32 vCPUs (AMD EPYC).", "HSE06 single point, 4 runs (cell with vacuum): from 59 s (36 atoms, 6 k-points) to 3.9 min (72 atoms, 4 k-points) on 16 vCPUs, summing to 8.6 min.", "Together these used 18 vCPU-hours.", "These runs were for 4 cuts of its faces together."]}}